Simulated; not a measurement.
{"formula": "NaP5", "space_group": "Pnma", "property": "refractive index and optical absorption", "method": {"name": "r²SCAN by independent particles, moved to HSE06's gap, without excitons, local fields, phonons or spin–orbit coupling", "program": "dft", "known_error": "In our tests on 54 crystals with direct gaps over 1.2 eV, it missed the refractive index measured below the gap by 3% on average, while Abbe numbers were about a quarter too high, and absorption near the edge was often only half the measured."}, "notes": ["The onsets share the error of HSE06's gap. In our tests on 150 semiconductors to which it gave 1 to 4 eV, HSE06 missed the measured gap by 0.3 eV on average, and was up to about 1 eV too narrow in ionic ones.", "Coordinates of k are in the reciprocal axes of the conventional cell.", "The remaining notes are on the crystal's structure and ground state.", "The measured crystal that matches it was made under high pressure, and may be only metastable at normal pressure.", "The gap in r²SCAN is typically 20 to 30% too narrow, by our tests."], "caution": "Some of these results are doubtful; see the notes after them.", "structure": {"cell": {"a": 10.988, "b": 6.54, "c": 7.042}, "sites": [["Na", "4c", 0.0745, 0.25, 0.0948], ["P", "4c", 0.1898, 0.25, 0.479], ["P", "4c", 0.3136, 0.25, 0.9336], ["P", "4c", 0.36, 0.25, 0.6329], ["P", "8d", 0.0827, 0.513, 0.5919]], "relaxed_in": "r²SCAN", "starting_structure": "a measured one from the Crystallography Open Database"}, "values": {"refractive_index_at_long_wavelengths": 2.93, "electronic_permittivity": 8.6, "refractive_index_at_589_nm": 3.37, "refractive_index_at_589_nm_by_polarisation": {"along a": 3.48, "along b": 3.47, "along c": 3.16}, "birefringence_at_long_wavelengths": 0.236, "birefringence_at_589_nm": 0.32, "abbe_number": null, "onset_of_direct_absorption_at_1_per_μm_eV": 2.28, "onset_above_band_gap_eV": 0.22, "onset_of_direct_absorption_at_10_per_μm_eV": 2.68, "direct_absorption_at_589_nm_per_μm": 0.11, "efficiency_of_an_ideal_solar_cell_0.5_μm_thick_by_direct_absorption_percent": 16.2}, "ground_state": {"method": "r²SCAN", "program": "dft", "energy_above_hull_meV_per_atom": 10, "magnetic_order": "none"}, "notes_on_the_results": {"notes": ["Every transition is moved up by 0.47 eV, which makes the least direct gap 2.07 eV, as in HSE06. That is also its band gap, to within 0.02 eV.", "The transition across r²SCAN's least direct gap, at a point near k = (0.17, 0, 0.39), is weak: its Kane energy 2|p|²/m is 0.05 eV, as a mean over polarisations (0.00 along a, 0.14 along b and 0.00 along c). The first transition at that point whose mean Kane energy is 1 eV or more lies 0.95 eV higher.", "Some polarisation reaches 1 per μm at 2.18 eV, and at 2.42 eV all of them do, a spread of 0.23 eV. By axis, it is first reached at 2.40 eV along a, 2.18 eV along b and 2.42 eV along c.", "Up to 9 eV, the mean ε₂, smoothed, has peaks of 11 at 3.6 eV, 11 at 4.4 eV and 11 at 5.7 eV.", "Light of 589 nm lies above the direct gap, so the index there is the real part of a complex one, which we haven't tested and which can change fast with the wavelength. The mean index rises by 0.5218 from 656 to 486 nm, for an Abbe number of 4.6, which doesn't count, since the crystal absorbs at or near those wavelengths.", "Sunlight (AM1.5G) offers 13.4 mA/cm² above the band gap of 2.06 eV, of which a film 500 nm thick on a mirror, with no reflection at its front, absorbs 10.1. With only the radiative loss of a perfect absorber with that gap, a film's efficiency would be 16.2%."]}, "run_times": {"this_property": ["HSE06 single point with band energies (24 atoms, 24 k-points, bands at 8 k-points): 31 s on 32 vCPUs (AMD EPYC).", "r²SCAN single point with independent-particle optics, 2 runs (24 atoms, 36 k-points): 26 s (1 k-point for the optics, 39 empty bands) and 8.0 min (96 empty bands) on 4 vCPUs (AMD EPYC).", "Together these used 50 vCPU-minutes."]}}